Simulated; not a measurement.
{"property": "adsorption energy", "adsorbate": "Hf(NMe2)4", "adsorbate_name": "tetrakis(dimethylamido)hafnium", "adsorbate_formula": "C8H24HfN4", "surface": "bare anatase TiO₂(101)", "series": ["Adsorption of compounds of Hf on bare anatase TiO₂(101), changing the ligands", "Adsorption of the compounds M(NMe2)4 on bare anatase TiO₂(101), changing the central atom M", "Adsorption of Hf(NMe2)4 on bare oxides, changing the oxide", "Adsorption of Hf(NMe2)4 on bare TiO₂ and SrTiO₃, changing the form and face"], "definition": "The energy of the slab with one adsorbate, less those of the relaxed clean slab and the free adsorbate, so that a negative one means binding. It has no zero-point, thermal or spin–orbit term.", "method": "Plane-wave PAW DFT in our DFT code, with a dipole correction and Gaussian smearing of 0.01 eV, extrapolated to none. r²SCAN+rVV10 relaxed the slabs at a cutoff of 570 eV with the Γ point. rev-vdW-DF2, RPBE-D3, HSE06-D3 and ωB97M-V are self-consistent single points on those structures, at 510 eV (570 for ωB97M-V). D3 is the dftd3 library's, with zero damping for RPBE and Becke–Johnson damping for HSE06. VASP 6.6.1 repeated the main single points at 600 eV, from two starts of the spins and with a free moment. In at least one of VASP's single points the second start didn't finish, so the first was taken. The free adsorbate is in a box, at Γ, relaxed from a conformer that the learned potential OrbMol chose. Our DFT code's cutoffs are the middle of a smooth edge, and its single points have its search for lower electronic states. The slab's runs have no spin, and that with the adsorbate was tested for a magnetic state.", "slab": "The slab was cut from the bulk crystal, with 4 corrugated layers, of which the lowest is held. Its back is bare and relaxed. Its pattern was then repeated in a wider cell. Its cell has 160 O and 80 Ti, and one adsorbate on one side, which is 0.52 per nm².", "search": "The learned potential PET-MAD with D3 and another learned potential proposed poses from 240 starts and 48 further moves. DFT took a few steps in 10 trials, and went on to relax 1. The search was for the whole molecule, and didn't look for its reactions, whose products may lie much lower. Starts were put in contact, so a barrier may lie between the gas and a structure here.", "known_errors": "Against 25 measured energies of small molecules on bare MgO, TiO₂ and ZnO, r²SCAN+rVV10 passed our check. It missed them by 0.12 eV on average (20% of their mean), always binding too strongly, and changes between like cases by 0.08 eV (23%). The other methods' errors in the energies were 9% in rev-vdW-DF2, 17% in RPBE-D3, 24% in HSE06-D3 and 19% in ωB97M-V. None of those adsorbates had Hf, so this case counts as unchecked. In 76 adsorptions of molecules on silicon and, less often, its oxide and nitride, mostly weak ones, the mean differences from our values corrected to CCSD(T) were 8% (0.05 eV) for r²SCAN+rVV10, 10% for rev-vdW-DF2, 12% for ωB97M-V, 15% for RPBE-D3 and 17% for HSE06-D3. In 70 random cases, two searches that were at least as thorough as this one differed by over 0.05 eV in five (by up to 1.2 eV, or about 50%), and in a sixth only one of them found a minimum with the molecule whole. So a lower structure is missed in a few per cent or more. In 25 cases, 1.3 to 2 times the area moved the energy by 0.02 eV on average (1%), and 0.19 at most. In 27 cases on nine crystalline faces, a slab half as thick again moved it by 0.01 eV on average (1%) and 0.08 at most, but on rutile TiO₂(110) the thickness moved it by up to 0.3 eV (12%).", "doubts": ["Some of these results are doubtful; see the notes after them."], "adsorption_energy_eV": {"r²SCAN+rVV10": -3.63, "rev-vdW-DF2": -2.91, "RPBE-D3": -2.78, "HSE06-D3": -3.81, "ωB97M-V": -3.84, "r²SCAN+rVV10 in VASP": -3.66}, "agreement": "The 5 functionals agree on the sign. They span 1.06 eV, or 29% of r²SCAN+rVV10's value.", "in_r²SCAN+rVV10": {"geometry": {"about": "A bond here is a distance within 0.4 Å of the sum of two covalent radii, or 0.3 Å with H.", "binding": "Its Hf is bonded to 3 O of the surface; 3 of its N are each bonded to 1 Ti of the surface.", "bonds_to_the_surface": {"adsorbate Hf (which had bonds to 4 N) to surface O (which had bonds to 2 Ti)": {"ang": [2.08, 2.1], "bond_index_ICOBI": [0.61, 0.56]}, "adsorbate N (which had bonds to 2 C and 1 Hf) to surface Ti (which had bonds to 5 O)": {"ang": [2.1, 2.13, 2.21], "bond_index_ICOBI": [0.58, 0.57, 0.48]}, "adsorbate Hf (which had bonds to 4 N) to surface O (which had bonds to 3 Ti)": {"ang": [2.72], "bond_index_ICOBI": [0.13]}}, "height_of_its_lowest_N_over_the_outermost_O_ang": 1.32, "its_most_changed_bonds_free_and_adsorbed_ang": {"Hf–N": [[2.034, 2.404], [2.034, 2.389], [2.034, 2.35], [2.035, 2.068]], "C–N": [[1.445, 1.48], [1.449, 1.483], [1.449, 1.477], [1.445, 1.471]], "C–H": [[1.101, 1.087], [1.101, 1.088], [1.096, 1.084], [1.1, 1.09]]}, "largest_move_in_the_slab_but_for_H_ang": {"O": 0.51}, "shortest_distance_to_its_periodic_images_ang": 6.95}, "parts_of_the_energy_eV": {"straining_the_slab": 2.72, "straining_the_adsorbate": 4.12, "joining_the_two_in_those_shapes": -10.47}, "rVV10's_term_within_the_whole_eV": -1.16, "bader_charges_e": {"net_on_the_adsorbate's_atoms": 0.47, "at_its_closest_bonds_before_and_after": {"surface O (which had bonds to 2 Ti)": [-1.04, -1.22], "adsorbate N (which had bonds to 2 C and 1 Hf)": [-1.27, -1.22], "surface Ti (which had bonds to 5 O)": [2.29, 2.31], "adsorbate Hf (which had bonds to 4 N)": [2.4, 2.58]}}, "dipole_of_the_free_adsorbate_debye": 0.01, "shift_of_the_vacuum_level_on_adsorption_eV": -0.85, "structure": {"about": "In Å, from the slab's nearest atom, with z along the outward normal.", "cell_ang": [[15.273, 0.0, 0.0], [-6.36, 12.664, 0.0], [0.0, 0.0, 37.0]], "adsorbate": ["Hf -1.39 0.71 1.37", "C -4.19 2.23 1.97", "N -3.77 0.91 1.45", "C -4.71 -0.11 1.95", "H -3.68 3.04 1.44", "H -5.27 2.36 1.83", "H -3.98 2.34 3.04", "H -5.74 0.22 1.81", "H -4.56 -0.30 3.02", "H -4.59 -1.05 1.43", "C -0.48 3.61 2.11", "N 0.19 2.52 1.36", "C 1.45 2.21 2.07", "H 0.12 4.53 2.10", "H -1.45 3.83 1.66", "H -0.63 3.31 3.15", "H 1.83 1.23 1.78", "H 1.30 2.23 3.15", "H 2.24 2.95 1.85", "C -2.33 0.85 4.43", "N -1.29 0.67 3.43", "C -0.06 0.38 4.15", "H -3.31 0.93 3.98", "H -2.16 1.76 5.04", "H -2.34 0.00 5.12", "H 0.78 0.16 3.49", "H 0.24 1.22 4.80", "H -0.19 -0.49 4.81", "C -2.18 -2.47 1.98", "N -1.13 -1.63 1.40", "C 0.13 -2.03 2.04", "H -3.13 -2.32 1.47", "H -1.93 -3.53 1.88", "H -2.31 -2.24 3.04", "H 0.98 -1.45 1.66", "H 0.07 -1.93 3.12", "H 0.34 -3.09 1.82"], "nearest_atoms_of_the_slab": ["O 0.00 0.00 0.00", "O -2.24 2.02 -0.03", "Ti -0.99 -1.65 -0.69", "Ti -3.83 0.96 -0.68", "Ti 0.99 3.39 -0.51", "O -4.75 -2.88 0.00", "O 2.11 4.69 0.16", "O 0.12 -3.24 -0.64", "O -5.54 1.88 -0.61", "O -0.68 4.41 -0.66", "O 2.18 1.84 -0.66", "O -7.52 -0.38 0.02", "O -1.93 -5.45 0.02", "O -2.69 -0.65 -0.60", "O -5.53 4.67 0.04", "O -5.04 -0.44 -1.36", "O 2.90 -2.95 0.04", "O -0.12 2.16 -1.63", "O -2.26 -2.98 -1.35", "Ti -3.94 -2.02 -1.43", "O -3.06 4.54 -1.31", "Ti -6.61 3.52 -0.85", "Ti 1.84 -4.13 -0.85", "Ti -1.82 3.04 -1.53", "Ti 3.89 0.94 -0.83", "Ti -1.74 6.02 -0.84", "O 4.93 2.14 0.05", "Ti -6.77 0.52 -1.40"]}}, "orbital_levels_from_the_vacuum_eV": {"about": "A thin slab's edges differ from a thick crystal's, and may be those of either face. An empty level within 1.2 eV of the vacuum is left out.", "r²SCAN+rVV10": {"clean_slab_over_the_whole_zone": {"highest_filled": -7.74, "lowest_empty": -5.0}, "free_adsorbate": {"highest_filled": -4.74}, "with_the_adsorbate_on_the_mesh": {"highest_filled": -5.16, "lowest_empty": -4.15, "shares_of_those_on_the_adsorbate": [0.95, 0.0]}}, "HSE06": {"clean_slab_over_the_whole_zone": {"highest_filled": -8.47, "lowest_empty": -4.59}, "free_adsorbate": {"highest_filled": -5.38}, "with_the_adsorbate_on_the_mesh": {"highest_filled": -5.73, "lowest_empty": -3.78, "shares_of_those_on_the_adsorbate": [0.96, 0.0]}}}, "notes_on_the_results": {"doubts": ["It counts as whole, but has 1 Hf–N bond stretched by over 18%, and so has gone part of the way to a reaction."]}, "runs_below": "They are those on the slab with its adsorbate, and any that ran out of memory. The references' had like inputs, and are left out with their warnings. The first steps were stopped after six on purpose, which our DFT code can call a failure.", "run_times": ["run in our DFT code that needed more memory, 6 runs: 73 to 563 s each on 8 vCPUs (AMD EPYC).", "relaxations with a learned potential, and not DFT (277 atoms): 63 s on one shared H100.", "search for poses with the learned potential PET-MAD-S 1.6.0 and D3 (277 atoms): 6,558 s on 16 vCPUs (AMD EPYC).", "r²SCAN+rVV10 first steps from several poses in our DFT code, 3 runs (277 atoms): 473 to 1,006 s each on 16 vCPUs (AMD EPYC).", "r²SCAN+rVV10 relaxation in our DFT code (277 atoms): 201 s on 16 vCPUs (AMD EPYC).", "run in our DFT code that needed more memory: 316 s on 16 vCPUs (AMD EPYC).", "r²SCAN+rVV10 single point in our DFT code (277 atoms): 381 s on 32 vCPUs (AMD EPYC).", "rev-vdW-DF2 and RPBE single points in our DFT code (277 atoms): 260 s on 8 vCPUs (AMD EPYC).", "HSE06 single point in our DFT code (277 atoms): 34 s on one H200.", "ωB97M-V single point in our DFT code (277 atoms): 75 s on one H200."]}